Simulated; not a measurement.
{"formula": "Ba3Fe3NbSi2O14", "space_group": "P321", "property": "magnetic ground state among collinear orders", "method": {"name": "r²SCAN+U (U = 2.5 eV on Fe)", "program": "dft", "known_error": "On oxides and halides with a U in our tests, it told rightly whether a magnet has a net moment or is an antiferromagnet in 158 of 184, missed measured ordered moments by 0.3 μB on average, and gave an order to 10 of 11 that really have none."}, "notes": ["The moments are spins alone, and a site's is that within a sphere whose radius is about 0.4 of its atom's shortest bond.", "A label such as O2 counts that element's sites, in the structure's order.", "In our tests on oxides, the gap in r²SCAN with a U missed measured ones by 0.5 eV on average, and was about as often too wide as too narrow."], "caution": "Some of these results are doubtful; see the notes after them.", "values": {"magnetic_order": "ferrimagnetic", "kind_of_order_is_decided_in_this_method": false, "net_moment_μB_per_formula_unit": 5.0, "magnetisation_T": 0.17, "site_moments_μB": {"Fe": [3.81, -3.8], "O2": [0.14, -0.13], "O3": [0.11, -0.1]}, "list_of_orders": [{"order": "the ground state's order (spins opposed in 2/3 of the Fe–Fe pairs at 3.75 Å, none at 5.25 Å and 2/3 at 5.65 Å)", "energy_meV_per_magnetic_atom": -21}, {"order": "spins opposed in 2/3 of the Fe–Fe pairs at 3.75 Å, all at 5.25 Å and 2/3 at 5.65 Å", "energy_meV_per_magnetic_atom": -19.8}, {"order": "spins opposed in 2/3 of the Fe–Fe pairs at 3.75 Å, none at 5.25 Å and 1/3 at 5.65 Å", "energy_meV_per_magnetic_atom": -17.8}, {"order": "spins opposed in 2/3 of the Fe–Fe pairs at 3.75 Å, all at 5.25 Å and 1/3 at 5.65 Å", "energy_meV_per_magnetic_atom": -16.5}, {"order": "parallel spins", "energy_meV_per_magnetic_atom": 0}]}, "structure": {"cell": {"a": 8.577, "c": 5.249}, "sites": [["Ba", "3e", 0.4317, 0, 0], ["Fe", "3f", 0.7478, 0, 0.5], ["Nb", "1a", 0, 0, 0], ["Si", "2d", "1/3", "2/3", 0.5234], ["O", "2d", "1/3", "2/3", 0.219], ["O", "6g", 0.1007, 0.2158, 0.2239], ["O", "6g", 0.1769, 0.7016, 0.6476]], "relaxed_in": "r²SCAN+U (U = 2.5 eV on Fe)", "starting_structure": "a calculated one from the Materials Project"}, "measured": ["The measured magnetic order is antiferromagnetic, helical along c, with moments at 120° in each triangle, at 1.5 K, by neutron diffraction, on a powder and a single crystal (Marty et al., arXiv:0903.4950, 2009).", "The measured ordered moment of its Fe atoms is 4.04 μB, at 1.5 K, by neutron diffraction, on a powder (Marty et al., arXiv:0903.4950, 2009).", "A real order can be non-collinear, or repeat over a longer distance than any of the few arrangements that are calculated.", "An ordered moment that is measured by neutrons includes the orbital part, and in an antiferromagnet is lowered by zero-point fluctuations of the spins, while a calculated one is the spin within a sphere."], "ground_state": {"method": "r²SCAN+U", "program": "dft", "energy_above_hull_meV_per_atom": 3}, "notes_on_the_results": {"notes": ["By their coarse meshes of k-points, the list's energies can be several meV off.", "The magnetic order is undecided, since most of the net moment is that of Fe spins, alone or in chains or layers, on which the other spins' couplings largely cancel, and no order was obtained that differs only in that these alternate. The values are for the one that ends lowest. Spins are opposed in 2/3 of the Fe–Fe pairs at 3.75 Å and in none at 5.25 Å.", "This is the lowest state found from nine collinear starts. The list's distances and energies, per Fe, are from rougher runs with fewer k-points, on the structure relaxed from parallel spins. With the full k-points, and relaxed only where that promised a gain, this state lies 21 meV per Fe below parallel spins. The list leaves out further states, from −16.0 up.", "By our own fit to the orders' energies, the couplings compete. So a non-collinear order, which this search leaves out, is likely to be lower."]}}